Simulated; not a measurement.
{"formula": "MnCu5Zn6", "space_group": "Immm", "property": "electric field gradients and quadrupole couplings", "method": {"name": "r²SCAN", "program": "dft", "known_error": "In our tests on 74 crystals, none a known magnet or with a U, 83 quadrupole couplings lay typically 10% from the measured ones, but small ones can be far off, and in four salts with nearly degenerate d orbitals Fe's Mössbauer splittings were mostly 1.6 to 3 times too large."}, "notes": ["The gradients are for atoms at rest. Vzz is the tensor's principal value of largest size. A coupling is the size of eQVzz/h, for the isotope's tabulated quadrupole moment Q (Stone, IAEA, INDC(NDS)-0833, 2021). A site's number counts its element's sites in the structure's order.", "The gradients are those of the magnetic state, whose order, uneven filling of the orbitals or slight distortion can give a site a gradient or an asymmetry that the structure's symmetry forbids. Where it makes a site's atoms differ, the largest is given. An NQR line leaves out the hyperfine field of that order, which would split it.", "The remaining notes are on the crystal's structure and ground state.", "r²SCAN can give a metal moments that are too large, or that the real one lacks, and can choose the wrong order."], "caution": "Some of these results are doubtful; see the notes after them.", "values": {"sites": {"Mn": {"Vzz_1e21_V_per_m2": -1.59, "asymmetry": 0.92, "isotope": "55Mn", "quadrupole_coupling_size_MHz": 12.7, "highest_NQR_line_MHz": 3.4}, "Cu1": {"Vzz_1e21_V_per_m2": 0.75, "asymmetry": 0.81, "Vzz_axis": "along b", "isotope": "63Cu", "quadrupole_coupling_size_MHz": 4.01, "highest_NQR_line_MHz": 2.21}, "Cu2": {"Vzz_1e21_V_per_m2": 2.17, "asymmetry": 0.23, "Vzz_axis": "along b", "isotope": "63Cu", "quadrupole_coupling_size_MHz": 11.5, "highest_NQR_line_MHz": 5.81}, "Cu3": {"Vzz_1e21_V_per_m2": 1.83, "asymmetry": 0.39, "Vzz_axis": "along b", "isotope": "63Cu", "quadrupole_coupling_size_MHz": 9.75, "highest_NQR_line_MHz": 5.0}, "Zn1": {"Vzz_1e21_V_per_m2": 1.13, "asymmetry": 0.21, "isotope": "67Zn", "quadrupole_coupling_size_MHz": 3.35, "highest_NQR_line_MHz": 0.995}, "Zn2": {"Vzz_1e21_V_per_m2": -0.6, "asymmetry": 0.27, "isotope": "67Zn", "quadrupole_coupling_size_MHz": 1.77, "highest_NQR_line_MHz": 0.524}}}, "structure": {"cell": {"a": 3.846, "b": 6.964, "c": 11.431}, "sites": [["Mn", "2a", 0, 0, 0], ["Cu", "2d", 0.5, 0, 0.5], ["Cu", "4i", 0, 0, 0.3253], ["Cu", "4j", 0.5, 0, 0.1626], ["Zn", "4h", 0, 0.2362, 0.5], ["Zn", "8l", 0, 0.2595, 0.1681]], "relaxed_in": "r²SCAN", "starting_structure": "a calculated one from the Alexandria database"}, "ground_state": {"method": "r²SCAN", "program": "dft", "energy_above_hull_meV_per_atom": 30, "magnetic_order": "ferromagnetic"}, "notes_on_the_results": {"notes": ["At Cu1, a coarser mesh of k-points changes the gradient by 13%.", "By Löwdin's projections, Cu1's d orbitals hold 9.82 electrons, and dxy + dx²−y² − (dxz + dyz)/2 − dz² is +0.01, with z along the axis of Vzz; Cu2's d orbitals hold 9.82 electrons, and dxy + dx²−y² − (dxz + dyz)/2 − dz² is 0.00, with z along the axis of Vzz; Cu3's d orbitals hold 9.79 electrons, and dxy + dx²−y² − (dxz + dyz)/2 − dz² is 0.00, with z along the axis of Vzz. These counts move charge from anions to cations, so they compare only between sites with like neighbours, and to about 0.03 electron. A positive imbalance makes Vzz more positive, but uneven p orbitals, which aren't counted, often outweigh it.", "At Mn, Zn1 and Zn2, a coarser mesh of k-points may change the gradient by up to a quarter, or by 0.04 × 10²¹ V/m² where it is small.", "Where the asymmetry is near 1, Vzz's sign and axis say little."]}, "run_times": {"this_property": ["r²SCAN single point with electric field gradients, 2 runs (12 atoms, spin-polarised): 28 s (540 k-points) and 90 s (1,296 k-points) on 16 vCPUs (AMD EPYC).", "r²SCAN single point (12 atoms, 768 k-points, spin-polarised): 63 s on 16 vCPUs (AMD EPYC).", "Together these used 48 vCPU-minutes."]}}